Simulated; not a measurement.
{"formula": "La6SiTe5", "space_group": "C2/m", "property": "electric field gradients and quadrupole couplings", "method": {"name": "r²SCAN+rVV10", "program": "dft", "known_error": "In our tests on 74 crystals, 83 quadrupole couplings of various elements lay typically 10% from the measured ones, and within 25% four times in five, though small ones can be far off."}, "notes": ["The gradients are for atoms at rest. Vzz is the tensor's principal value of largest size. A coupling is the size of eQVzz/h, for the isotope's tabulated quadrupole moment Q (Stone, IAEA, INDC(NDS)-0833, 2021). A site's number counts its element's sites in the structure's order.", "Spin–orbit coupling is left out, which can move the gradients at and beside Te. In our tests it moved some heavy elements' by next to nothing, and Bi's in Bi₂Se₃ by over half."], "caution": "Some of these results are doubtful; see the notes after them.", "structure": {"cell": {"a": 7.881, "b": 13.631, "c": 7.888, "beta": 109.33}, "sites": [["La", "4i", 0.2323, 0, 0.7608], ["La", "8j", 0.234, 0.1562, 0.2345], ["Si", "2a", 0, 0, 0], ["Te", "2d", 0, 0.5, 0.5], ["Te", "4g", 0, 0.3345, 0], ["Te", "4h", 0, 0.1736, 0.5]], "relaxed_in": "r²SCAN+rVV10", "starting_structure": "a calculated one from the Alexandria database"}, "values": {"sites": {"La1": {"Vzz_1e21_V_per_m2": -4.16, "asymmetry": 0.01, "Vzz_axis": "towards a neighbouring Si", "isotope": "139La", "quadrupole_coupling_size_MHz": 20.7, "highest_NQR_line_MHz": 4.44}, "La2": {"Vzz_1e21_V_per_m2": -4.24, "asymmetry": 0.12, "Vzz_axis": "along its bonds to Si and Te", "isotope": "139La", "quadrupole_coupling_size_MHz": 21.1, "highest_NQR_line_MHz": 4.52}, "Si": {"Vzz_1e21_V_per_m2": 0.11, "asymmetry": 0.62}, "Te1": {"Vzz_1e21_V_per_m2": 6.58, "asymmetry": 0.01}, "Te2": {"Vzz_1e21_V_per_m2": 0.68, "asymmetry": 0.95}, "Te3": {"Vzz_1e21_V_per_m2": -3.69, "asymmetry": 0.14}}}, "ground_state": {"method": "r²SCAN+rVV10", "program": "dft", "energy_above_hull_meV_per_atom": 0, "magnetic_order": "none"}, "notes_on_the_results": {"notes": ["At Si, Te1, Te2 and Te3, a coarser mesh of k-points may change the gradient by up to a quarter, or by 0.04 × 10²¹ V/m² where it is small.", "Where the asymmetry is near 1, Vzz's sign and axis say little."]}, "run_times": {"this_property": ["r²SCAN+rVV10 single point with electric field gradients, 2 runs (12 atoms): 18 s (252 k-points) and 31 s (8×8×8 k-mesh) on 16 vCPUs (AMD EPYC)."]}}